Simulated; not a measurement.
{"material": "amorphous Zr₆₉Ba₁₆Nb₁₅ oxide", "family": "optical oxide films and glasses", "design": {"base": "Zr", "second": "Nb", "second_percent": 15, "third": "Ba", "third_percent": 16, "fourth": null, "fourth_percent": 0}, "nominal_atomic_percent": {"Ba": 5.49, "Nb": 5.15, "O": 65.69, "Zr": 23.67}, "method": "One cell of this glass, which learned potentials quenched from the melt and DFT then relaxed. One cell's values scatter about the glass's. Springs kept the hot anions from pairing. So fast a quench leaves more disorder than a real glass has, and the composition may really crystallise or unmix. VASP then calculated the cells in r²SCAN+rVV10 at one k-point, without spin. A cell counts as relaxed if no force is over 0.15 eV/Å. A learned potential proposes how the ions follow a strain or a field, and directions in which it slides are pinned. That can leave one cell's modulus a fifth too high. The moduli are Voigt's averages, an upper bound. Neighbours are counted within 1.32 times the cation's usual distance to its three nearest anions, and their means are over the cations. The mean bond length averages each kind of bond's median. The formation energy is from the elements' crystals and molecules, whose runs had their own cutoff and k-meshes, with no correction. The electrons' responses are plain r²SCAN's. The spectrum is of independent electrons on a finer mesh, with the empty bands raised by HSE06's shift. Tauc's line is fitted where α is 30,000 to 200,000 per cm, and no gap is given where it ends well below the cells' lowest transitions. The index is at 633 nm, from ε∞ in a finite field, with that spectrum's dispersion.", "check_against_measurements": {"summary": "Against measurements on dense films and bulk glasses of oxides and oxynitrides, this method's mean error, and its root-mean-square error in a change, were: density 1% low and 5% (45 cases); Young's modulus 18% low and 21% (29 cases); index 1% high and 3% (34 cases); dielectric constant κ 3% low and 37% (76 cases); Tauc gap 13% low and 23% (31 cases, and 1 with no value). Over amorphous materials of all sorts, they were 1% high and 2% for 50 bond lengths, and 1% high and 13% for 53 coordination numbers. No formation energy or thermal conductivity was compared.", "properties": {"density": {"bar": "met", "least_change_taken_as_resolved": "12%"}, "Young's modulus": {"bar": "missed, with an error in a change of 21% (23% among films), against a bar of 11% and 64% for predicting no change", "least_change_taken_as_resolved": "26%"}, "refractive index": {"bar": "missed, with an error in a change of 4.1% among films, against a bar of 3.5% and 19% for predicting no change", "least_change_taken_as_resolved": "7%"}, "dielectric constant κ": {"bar": "missed, with an error in a change of 37% (45% among films), against a bar of 15% and 90% for predicting no change", "least_change_taken_as_resolved": "57%"}, "Tauc gap": {"bar": "missed, with an error in a change of 23%, against a bar of 9% and 39% for predicting no change", "least_change_taken_as_resolved": "26%"}, "mean bond length": {"bar": "missed, with an error in a change of 2.7% among films, against a bar of 2% and 22% for predicting no change", "least_change_taken_as_resolved": "4%"}, "mean coordination number": {"bar": "missed, with an error in a change of 13% (15% among films), against a bar of 10% and 69% for predicting no change", "least_change_taken_as_resolved": "17%"}}}, "known_limit": "In the comparison with measurements, five of nine films with much La or Zr had a calculated κ of 1.6 to 1.8 times the measured one, though two of LaLuO₃ had a third too little. So a rise in κ that comes from adding either may not be real.", "atoms_in_the_cell": {"Ba": 6, "Nb": 4, "O": 64, "Zr": 24}, "density_g_per_cm3": 5.383, "youngs_modulus_gpa": 88.44, "mean_coordination": 6.5, "mean_bond_length_angstrom": 2.276, "formation_energy_ev_per_atom": -3.515, "static_dielectric_constant": 22.195, "refractive_index": 2.107, "tauc_gap_ev": 4.696, "bulk_modulus_gpa": 96.385, "shear_modulus_gpa": 32.827, "electronic_dielectric_constant": 4.286, "hse06_gap_between_levels_at_gamma_ev": 4.554, "failures": [], "structure_from_the_learned_potential": {"cubic_cell_side_angstrom": 11.088, "positions_angstrom": {"Ba": [[10.528, 8.156, 9.483], [9.308, 10.75, 5.203], [3.83, 5.052, 10.682], [9.243, 3.929, 3.684], [1.265, 7.068, 4.889], [6.466, 10.232, 9.856]], "Nb": [[9.997, 1.209, 9.12], [8.21, 7.339, 5.423], [9.701, 5.046, 7.219], [8.481, 1.054, 1.339]], "O": [[2.425, 3.668, 5.844], [1.91, 9.277, 2.615], [10.101, 3.056, 9.865], [1.14, 0.656, 5.65], [7.774, 7.708, 10.178], [5.35, 6.992, 9.822], [8.669, 0.623, 10.311], [0.074, 10.827, 3.505], [7.244, 10.698, 1.335], [2.233, 6.974, 0.574], [10.831, 6.361, 2.943], [7.153, 6.029, 4.555], [10.308, 6.397, 0.388], [2.834, 3.092, 1.659], [6.021, 10.699, 4.18], [5.178, 3.84, 3.651], [8.147, 5.605, 1.612], [1.349, 9.602, 0.051], [3.764, 9.364, 10.209], [4.312, 10.52, 1.77], [1.34, 4.33, 10.887], [5.854, 1.729, 2.388], [5.123, 8.154, 4.049], [1.341, 1.725, 10.294], [3.551, 1.662, 3.844], [1.963, 0.717, 1.673], [9.351, 5.585, 9.161], [8.076, 2.917, 1.011], [8.781, 1.219, 3.093], [3.354, 8.36, 6.527], [0.195, 9.049, 6.232], [5.136, 3.018, 0.331], [3.841, 5.624, 5.06], [3.135, 10.161, 4.994], [7.175, 8.806, 5.803], [3.21, 3.361, 8.519], [9.928, 3.412, 6.114], [2.798, 0.344, 7.888], [0.413, 4.905, 7.747], [9.242, 8.174, 4.113], [7.336, 2.165, 5.229], [1.95, 9.012, 8.555], [5.407, 5.58, 1.81], [2.281, 5.409, 2.924], [7.856, 4.327, 7.611], [5.641, 5.95, 7.373], [0.428, 2.105, 7.838], [7.074, 5.043, 10.488], [5.366, 9.165, 7.802], [8.876, 1.162, 7.607], [0.021, 10.809, 9.056], [9.869, 9.008, 1.174], [5.044, 0.534, 6.322], [10.621, 3.941, 1.479], [6.255, 1.524, 8.644], [7.323, 8.029, 2.126], [9.874, 5.972, 5.579], [0.98, 2.77, 3.779], [8.517, 6.964, 7.333], [3.068, 6.076, 8.276], [3.931, 0.919, 10.273], [10.446, 0.971, 1.048], [5.207, 3.099, 6.759], [5.0, 8.115, 1.234]], "Zr": [[6.555, 6.91, 0.539], [3.835, 8.003, 8.534], [0.905, 5.693, 1.415], [9.171, 4.671, 11.001], [1.837, 9.921, 6.696], [0.743, 2.592, 5.864], [3.068, 8.756, 0.995], [5.279, 6.158, 3.798], [7.119, 6.213, 8.755], [2.945, 3.737, 3.767], [6.25, 3.653, 1.716], [0.237, 10.241, 1.631], [1.208, 3.481, 9.054], [4.059, 1.418, 1.206], [2.052, 0.177, 3.773], [4.361, 1.638, 8.073], [4.015, 4.866, 6.987], [9.298, 7.356, 2.098], [5.944, 9.535, 2.52], [5.037, 9.524, 5.828], [0.924, 2.472, 1.052], [7.278, 2.482, 7.181], [2.21, 10.829, 9.75], [5.532, 1.585, 4.528]]}}, "structure_relaxed_by_dft": {"cubic_cell_side_angstrom": 11.08, "positions_angstrom": {"Ba": [[10.54, 8.141, 9.481], [9.305, 10.728, 5.21], [3.839, 5.037, 10.663], [9.23, 3.919, 3.684], [1.281, 7.06, 4.889], [6.432, 10.233, 9.867]], "Nb": [[9.988, 1.212, 9.121], [8.2, 7.326, 5.405], [9.681, 5.049, 7.215], [8.446, 1.054, 1.342]], "O": [[2.431, 3.629, 5.843], [1.907, 9.267, 2.614], [10.098, 3.06, 9.863], [1.148, 0.65, 5.637], [7.779, 7.71, 10.175], [5.35, 6.994, 9.823], [8.65, 0.651, 10.322], [0.071, 10.81, 3.502], [7.227, 10.683, 1.338], [2.252, 6.964, 0.563], [10.845, 6.374, 2.94], [7.126, 6.037, 4.53], [10.311, 6.393, 0.385], [2.833, 3.091, 1.659], [6.034, 10.694, 4.182], [5.161, 3.837, 3.64], [8.152, 5.608, 1.618], [1.352, 9.6, 0.051], [3.771, 9.358, 10.198], [4.298, 10.513, 1.778], [1.345, 4.326, 10.879], [5.875, 1.727, 2.377], [5.114, 8.147, 4.054], [1.323, 1.727, 10.283], [3.547, 1.648, 3.816], [1.956, 0.718, 1.672], [9.354, 5.581, 9.154], [8.086, 2.936, 1.026], [8.779, 1.199, 3.094], [3.351, 8.339, 6.525], [0.193, 9.045, 6.236], [5.139, 3.002, 0.317], [3.822, 5.612, 5.067], [3.151, 10.148, 4.996], [7.182, 8.802, 5.805], [3.214, 3.361, 8.523], [9.891, 3.396, 6.127], [2.781, 0.356, 7.877], [0.412, 4.882, 7.711], [9.229, 8.163, 4.097], [7.328, 2.186, 5.212], [1.949, 9.01, 8.551], [5.404, 5.573, 1.794], [2.302, 5.41, 2.918], [7.843, 4.329, 7.624], [5.627, 5.938, 7.379], [0.421, 2.099, 7.837], [7.071, 5.04, 10.484], [5.376, 9.146, 7.802], [8.864, 1.148, 7.613], [0.015, 10.801, 9.051], [9.863, 9.01, 1.15], [5.052, 0.538, 6.32], [10.622, 3.95, 1.487], [6.251, 1.528, 8.646], [7.331, 8.04, 2.109], [9.851, 5.969, 5.556], [0.955, 2.793, 3.776], [8.515, 6.951, 7.323], [3.053, 6.072, 8.283], [3.915, 0.919, 10.268], [10.426, 0.981, 1.051], [5.207, 3.097, 6.758], [4.999, 8.105, 1.243]], "Zr": [[6.557, 6.916, 0.535], [3.839, 7.985, 8.529], [0.915, 5.693, 1.412], [9.17, 4.664, 10.998], [1.845, 9.914, 6.69], [0.73, 2.578, 5.856], [3.071, 8.752, 0.985], [5.241, 6.149, 3.781], [7.115, 6.218, 8.751], [2.938, 3.727, 3.764], [6.248, 3.659, 1.7], [0.23, 10.25, 1.62], [1.211, 3.484, 9.045], [4.057, 1.419, 1.213], [2.056, 0.143, 3.759], [4.358, 1.638, 8.068], [3.999, 4.852, 6.982], [9.298, 7.356, 2.088], [5.938, 9.524, 2.53], [5.045, 9.513, 5.83], [0.914, 2.473, 1.056], [7.276, 2.483, 7.174], [2.203, 10.826, 9.737], [5.529, 1.582, 4.522]]}}, "run_times": ["melt and quench on the learned potential PET-MAD-S 1.6 (with VASP's single points, to correct its pressure), 6 runs (98 to 103 atoms): 6,370 to 7,960 s each on 4 vCPUs (AMD EPYC).", "r²SCAN+rVV10 relaxation in VASP, 6 runs (98 to 103 atoms): 402 to 1,236 s each on 16 vCPUs (AMD EPYC, Intel Xeon).", "r²SCAN response to a field in VASP, 4 runs (98 to 103 atoms): 1,651 to 3,218 s each on 16 vCPUs (AMD EPYC, Intel Xeon).", "r²SCAN+rVV10 force constants in VASP, 4 runs (98 to 103 atoms): 615 to 992 s each on 16 vCPUs (AMD EPYC, Intel Xeon).", "r²SCAN+rVV10 elastic constants in VASP, 6 runs (98 to 103 atoms): 1,011 to 2,047 s each on 16 vCPUs (AMD EPYC, Intel Xeon).", "HSE06 levels in VASP, 4 runs (98 to 103 atoms): 316 to 839 s each on 16 vCPUs (AMD EPYC, Intel Xeon).", "r²SCAN optical spectrum in VASP, 4 runs (98 to 103 atoms): 1,196 to 1,811 s each on 16 vCPUs (AMD EPYC, Intel Xeon)."]}